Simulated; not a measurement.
{"material": "amorphous SiO₂/largely crystalline HfO₂ with an oxide layer of 75% La and 25% Lu", "family": "dipole layers between amorphous silica and largely crystalline hafnia", "design": {"dopant": "Lu", "codopant": "La", "share": 75}, "added_cations_1e14_per_cm2": {"La": 5.44, "Lu": 1.81}, "method": "Learned potentials made this structure. NEP89 quenched the two films, and PET-MAD relaxed them, and then, with every mass set to 25 u, melted the middle of the stack at 5000 K, held it at 3200 K for 4.5 ps, cooled it to 1400 K in 9 ps and then to 100 K, and relaxed it. r²SCAN at 500 eV (PAW, Γ point, dipole correction) then relaxed it for up to 12 steps, towards 0.12 eV/Å. Atoms tagged 0 stayed where the potentials put them, and those tagged 2 moved as one body. The undoped stacks' and crystalline oxides' values were calculated beforehand in the DFT code, with the same PAW files. A threshold shift is the vacuum step of a blank, which is the same stack with a layer of HfO₂, less this stack's.", "check_against_measurements": "This method missed its check: for six elements, differences between mean shifts were 0.32 V off, where 0.25 was allowed and predicting no change gives 0.44. That supports a large change's direction, and not its size. The other quantities are unchecked. No measured shift was compared for Lu.", "limits": "There is no silicon channel, gate metal or fixed charge, and the layer was put at the interface by hand. The potentials have no explicit long-range electrostatics. PET-MAD's energies favour large dipoles more than r²SCAN's do, so it probably exaggerates differences between layers. The slab's free faces can set its gap. The melt's height is fixed by an assumed volume for each oxide, which the added thickness mostly repeats.", "note": "This is one small glass. Its step scatters from glass to glass by 0.6 to 1.2 V, depending on the layer, so only the mean of many is a prediction. A state's shares are as the DFT code divides it among the atoms, and another division would give other shares.", "zero_of_the_shifts": "The blank only adds HfO₂ to HfO₂, which should shift nothing, yet its vacuum step lies 0.26 ± 0.05 V from that of the stack with no layer, for an unknown cause. So the zero of these shifts is unsure by about that much, and those from the blank were mostly more negative than the measured ones.", "threshold_shift_of_all_cells_V": {"mean": -0.518, "standard_error": 0.065, "cells": 128, "mean_from_the_stack_with_no_layer": -0.254}, "r2SCAN": {"vacuum_step_hafnia_less_silica_eV": -1.405, "slab_gap_eV": 3.626, "highest_filled_state_shares": {"O": 0.94, "Si": 0.01, "Hf": 0.01, "Lu": 0.03, "La": 0.01}, "lowest_empty_state_shares": {"O": 0.45, "Si": 0.0, "Hf": 0.33, "Lu": 0.0, "La": 0.22}, "threshold_shift_V": 0.631, "largest_force_left_eV_per_angstrom": 0.119, "dopants": {"La": {"effective_coordination_number": 5.19, "oxygen_bond_angstrom": 2.434, "share_of_its_oxygens_on_Si": 0.39, "share_of_its_oxygens_on_Hf": 0.68}, "Lu": {"effective_coordination_number": 5.77, "oxygen_bond_angstrom": 2.228, "share_of_its_oxygens_on_Si": 0.17, "share_of_its_oxygens_on_Hf": 0.83}}, "Si_O_Si_bridges": 42, "oxygens_on_one_Si": 12, "O_O_bonds": 0}, "structure_from_the_learned_potentials": {"cell_angstrom": [10.5, 10.5, 29.0], "elements": "O O O O O O Si O O O O Si O Si O O O O O O Si Si O O O Si O O Si Si O O Si O O O Si Si O O O Si O Si O Si O O O O O Si Si Si O O Si Si O Si O Si O Si O O O Si O O O Si O O O Hf O O O Hf Hf Hf O O O Hf Hf O O O O O O O O O O O Hf O O Hf O Hf O Hf O O Hf Hf O O Hf O O Hf Hf Hf O O O O O Hf Hf Hf O O O O O O Hf O O O Hf Hf O O Hf Hf O O Lu O O O La O O La O O La La La Lu O O O O O La", "tags": "10001101011011010100010001101011110100110100101110011000110110110010001012112222121121221212222111111221211221212112211222212111121221121112221211111111111111111111", "positions_angstrom": [[8.224, 5.643, 14.159], [0.661, 9.747, 8.046], [6.392, 0.08, 5.781], [7.056, 6.276, 7.671], [0.096, 3.083, 11.211], [6.56, 4.259, 9.377], [3.548, 4.322, 8.292], [8.78, 1.366, 11.98], [1.014, 5.761, 5.423], [2.522, 8.688, 10.015], [2.601, 8.541, 14.945], [2.032, 4.522, 5.722], [2.227, 4.372, 17.708], [6.551, 8.809, 9.737], [0.21, 8.219, 5.928], [8.765, 2.16, 9.383], [8.786, 9.761, 6.77], [3.918, 5.465, 9.411], [6.623, 9.384, 8.195], [3.448, 2.837, 8.94], [7.683, 5.137, 8.602], [3.158, 9.789, 14.007], [4.848, 4.446, 7.323], [6.923, 8.059, 5.845], [3.56, 4.6, 5.07], [10.206, 6.407, 9.41], [5.842, 2.418, 11.42], [0.083, 6.417, 7.834], [1.658, 9.887, 9.321], [8.781, 2.547, 7.795], [5.23, 9.428, 10.548], [4.072, 7.179, 11.395], [9.094, 9.332, 13.764], [9.876, 9.121, 12.348], [0.452, 0.403, 5.667], [2.374, 4.329, 11.959], [10.4, 6.648, 6.224], [6.131, 1.59, 6.348], [0.719, 5.483, 10.247], [10.47, 5.104, 12.821], [1.228, 3.154, 5.273], [0.857, 4.547, 11.57], [7.602, 1.926, 6.907], [0.953, 1.858, 6.234], [10.228, 7.901, 9.996], [5.069, 4.354, 5.716], [8.705, 5.847, 9.624], [3.245, 9.506, 12.373], [8.055, 3.798, 11.395], [2.431, 1.623, 6.843], [10.278, 2.245, 7.288], [9.682, 9.218, 10.752], [9.04, 2.563, 10.951], [3.51, 1.493, 8.036], [5.62, 2.829, 5.396], [5.017, 1.381, 7.502], [3.779, 8.752, 11.075], [6.482, 3.79, 10.954], [8.871, 6.285, 5.738], [4.949, 6.201, 10.442], [0.42, 10.314, 10.376], [7.275, 6.494, 6.079], [6.141, 7.195, 9.86], [9.7, 4.997, 14.257], [2.263, 4.556, 7.334], [8.531, 4.134, 7.663], [8.036, 9.243, 10.373], [10.399, 9.663, 6.6], [6.222, 5.468, 5.324], [3.064, 0.186, 8.845], [7.487, 9.097, 13.393], [7.186, 9.444, 6.66], [9.95, 9.326, 17.994], [4.027, 10.22, 23.918], [3.956, 6.545, 20.182], [0.47, 0.557, 18.2], [9.263, 2.574, 21.916], [7.523, 7.78, 23.872], [7.529, 10.223, 23.92], [5.774, 3.821, 23.5], [7.173, 7.301, 14.381], [7.526, 1.163, 22.395], [7.372, 1.62, 15.828], [7.453, 1.346, 20.332], [4.024, 2.528, 23.867], [5.644, 2.745, 16.196], [4.029, 6.408, 22.394], [9.276, 0.044, 22.106], [9.447, 3.87, 18.305], [4.023, 4.971, 23.926], [2.926, 7.142, 17.743], [2.269, 2.567, 21.915], [0.529, 4.967, 23.93], [9.271, 7.821, 21.915], [5.778, 0.045, 22.103], [0.296, 1.506, 20.072], [2.262, 1.651, 18.284], [9.109, 6.679, 17.957], [8.956, 2.53, 19.783], [7.37, 3.888, 19.825], [0.433, 1.848, 16.503], [5.778, 9.073, 23.492], [5.772, 2.571, 21.912], [8.926, 2.778, 16.529], [7.524, 4.972, 23.93], [2.3, 2.822, 16.384], [5.496, 2.849, 14.228], [0.519, 2.525, 23.871], [9.273, 3.822, 23.505], [3.897, 0.292, 18.496], [5.778, 5.292, 22.11], [4.074, 1.426, 20.264], [7.526, 6.411, 22.4], [4.997, 9.538, 17.429], [4.209, 9.158, 19.868], [2.28, 9.07, 23.493], [0.53, 6.405, 22.398], [5.799, 7.83, 19.757], [5.277, 6.738, 14.326], [2.285, 7.817, 21.908], [7.518, 2.529, 23.873], [4.033, 7.778, 23.866], [9.277, 5.295, 22.118], [2.493, 7.929, 19.668], [4.026, 1.159, 22.393], [7.748, 5.355, 18.416], [7.284, 9.029, 19.315], [5.77, 1.539, 18.151], [7.53, 6.568, 20.243], [0.534, 7.776, 23.865], [5.872, 6.397, 18.196], [2.278, 5.289, 22.108], [9.277, 9.074, 23.498], [3.934, 1.692, 16.442], [7.247, 4.015, 16.907], [0.527, 10.216, 23.923], [5.777, 2.584, 19.838], [4.032, 5.446, 17.95], [4.421, 3.982, 19.286], [2.274, 0.041, 22.104], [0.525, 1.157, 22.397], [2.275, 3.821, 23.5], [9.483, 3.393, 14.657], [5.779, 7.82, 21.908], [9.229, 7.977, 19.631], [5.585, 5.094, 11.505], [2.194, 0.551, 14.166], [9.366, 0.257, 14.428], [6.6, 1.051, 13.176], [2.023, 9.671, 18.601], [8.965, 1.341, 18.093], [3.969, 4.613, 13.612], [4.453, 4.47, 16.256], [0.707, 7.027, 20.115], [0.472, 7.515, 16.421], [7.355, 10.07, 17.252], [0.459, 1.726, 13.504], [4.57, 8.218, 15.841], [9.379, 8.123, 14.799], [4.736, 9.928, 14.46], [2.151, 3.397, 14.553], [0.096, 5.608, 15.444], [6.81, 8.125, 16.078], [2.162, 3.359, 19.774]]}, "structure_after_r2SCAN": {"cell_angstrom": [10.5, 10.5, 29.0], "elements": "O O O O O O Si O O O O Si O Si O O O O O O Si Si O O O Si O O Si Si O O Si O O O Si Si O O O Si O Si O Si O O O O O Si Si Si O O Si Si O Si O Si O Si O O O Si O O O Si O O O Hf O O O Hf Hf Hf O O O Hf Hf O O O O O O O O O O O Hf O O Hf O Hf O Hf O O Hf Hf O O Hf O O Hf Hf Hf O O O O O Hf Hf Hf O O O O O O Hf O O O Hf Hf O O Hf Hf O O Lu O O O La O O La O O La La La Lu O O O O O La", "tags": "10001101011011010100010001101011110100110100101110011000110110110010001012112222121121221212222111111221211221212112211222212111121221121112221211111111111111111111", "positions_angstrom": [[8.072, 5.44, 13.952], [0.661, 9.747, 8.046], [6.392, 0.08, 5.781], [7.056, 6.276, 7.671], [0.057, 2.915, 11.2], [6.556, 4.248, 9.35], [3.548, 4.322, 8.292], [8.678, 1.233, 11.895], [1.014, 5.761, 5.423], [2.569, 8.653, 9.967], [2.509, 8.109, 14.756], [2.032, 4.522, 5.722], [1.873, 4.3, 17.5], [6.575, 8.767, 9.718], [0.21, 8.219, 5.928], [8.734, 2.1, 9.353], [8.786, 9.761, 6.77], [3.915, 5.466, 9.404], [6.623, 9.384, 8.195], [3.448, 2.837, 8.94], [7.683, 5.137, 8.602], [3.035, 9.483, 14.004], [4.848, 4.446, 7.323], [6.923, 8.059, 5.845], [3.56, 4.6, 5.07], [10.208, 6.341, 9.403], [5.833, 2.366, 11.323], [0.083, 6.417, 7.834], [1.681, 9.858, 9.307], [8.781, 2.547, 7.795], [5.269, 9.401, 10.549], [4.101, 7.153, 11.39], [8.89, 9.124, 13.648], [9.842, 9.1, 12.328], [0.452, 0.403, 5.667], [2.325, 4.225, 11.824], [10.4, 6.648, 6.224], [6.131, 1.59, 6.348], [0.672, 5.295, 10.13], [10.387, 5.027, 12.672], [1.228, 3.154, 5.273], [0.796, 4.397, 11.479], [7.602, 1.926, 6.907], [0.953, 1.858, 6.234], [10.314, 7.806, 10.051], [5.069, 4.354, 5.716], [8.682, 5.862, 9.63], [3.273, 9.464, 12.351], [8.049, 3.729, 11.359], [2.431, 1.623, 6.843], [10.278, 2.245, 7.288], [9.713, 9.143, 10.723], [8.99, 2.461, 10.923], [3.51, 1.493, 8.036], [5.62, 2.829, 5.396], [5.017, 1.381, 7.502], [3.807, 8.716, 11.047], [6.478, 3.747, 10.912], [8.871, 6.285, 5.738], [4.962, 6.172, 10.433], [0.453, 10.247, 10.387], [7.275, 6.494, 6.079], [6.156, 7.16, 9.852], [9.552, 4.799, 14.052], [2.263, 4.556, 7.334], [8.531, 4.134, 7.663], [8.089, 9.157, 10.296], [10.399, 9.663, 6.6], [6.222, 5.468, 5.324], [3.064, 0.186, 8.845], [7.328, 8.846, 13.164], [7.186, 9.444, 6.66], [9.711, 9.167, 17.768], [3.725, 10.055, 23.604], [3.641, 6.362, 19.848], [0.236, 0.42, 17.933], [8.961, 2.408, 21.603], [7.221, 7.615, 23.559], [7.227, 10.058, 23.607], [5.472, 3.656, 23.187], [6.993, 7.069, 14.186], [7.224, 0.997, 22.082], [7.141, 1.452, 15.575], [7.135, 1.182, 20.034], [3.723, 2.362, 23.554], [5.393, 2.469, 16.027], [3.727, 6.242, 22.081], [8.974, -0.122, 21.793], [9.184, 3.708, 18.061], [3.722, 4.805, 23.612], [2.699, 6.989, 17.484], [1.967, 2.402, 21.602], [0.228, 4.802, 23.617], [8.969, 7.656, 21.601], [5.476, -0.121, 21.79], [-0.026, 1.331, 19.807], [1.974, 1.576, 18.137], [8.833, 6.486, 17.667], [8.623, 2.347, 19.489], [7.042, 3.717, 19.497], [0.218, 1.712, 16.257], [5.477, 8.907, 23.179], [5.47, 2.405, 21.599], [8.688, 2.644, 16.262], [7.222, 4.807, 23.616], [2.133, 2.677, 16.23], [5.181, 2.546, 14.07], [0.218, 2.36, 23.557], [8.971, 3.657, 23.191], [3.635, 0.132, 18.248], [5.476, 5.126, 21.797], [3.861, 1.16, 19.972], [7.224, 6.245, 22.087], [4.904, 9.127, 17.55], [3.82, 8.999, 19.757], [1.978, 8.904, 23.18], [0.228, 6.239, 22.084], [5.488, 7.829, 19.35], [5.125, 6.418, 14.277], [1.983, 7.651, 21.595], [7.217, 2.364, 23.56], [3.731, 7.613, 23.552], [8.976, 5.13, 21.804], [2.211, 7.789, 19.394], [3.724, 0.993, 22.079], [7.431, 5.22, 18.121], [7.094, 8.911, 19.126], [5.55, 1.357, 17.885], [7.196, 6.405, 19.899], [0.233, 7.61, 23.551], [5.54, 6.246, 17.822], [1.976, 5.124, 21.794], [8.975, 8.908, 23.184], [3.657, 1.36, 16.324], [6.966, 3.83, 16.626], [0.226, 10.051, 23.61], [5.45, 2.432, 19.561], [3.722, 5.25, 17.822], [4.0, 3.779, 19.145], [1.972, -0.124, 21.791], [0.223, 0.992, 22.084], [1.974, 3.656, 23.187], [9.29, 3.188, 14.384], [5.477, 7.654, 21.595], [8.953, 7.776, 19.343], [5.59, 5.048, 11.486], [1.926, 0.113, 14.241], [9.023, 0.037, 14.383], [6.519, 0.901, 13.035], [1.803, 9.523, 18.222], [8.724, 1.188, 17.794], [3.826, 4.405, 13.485], [4.079, 4.095, 16.156], [0.435, 6.804, 19.836], [0.34, 7.286, 16.188], [7.222, 9.881, 16.994], [0.314, 1.399, 13.454], [4.439, 7.852, 15.83], [9.204, 7.883, 14.615], [4.562, 9.65, 14.584], [1.959, 3.072, 14.354], [-0.082, 5.337, 15.296], [6.682, 7.91, 15.886], [1.587, 3.376, 19.527]]}, "run_times": ["melt and quench of 2 cells with the learned potential PET-MAD, 64 runs (164 atoms): 2,238 to 6,788 s each on 4 vCPUs (AMD EPYC, Intel Xeon).", "r²SCAN relaxation, 128 runs (164 atoms): 142 to 1,430 s each on 16 vCPUs (AMD EPYC, Intel Xeon).", "HSE06 single point, 4 runs (164 atoms): 454 to 847 s each on 16 vCPUs (AMD EPYC, Intel Xeon)."]}